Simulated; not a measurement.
{"formula": "MgSiB", "space_group": "R3m", "property": "electric field gradients and quadrupole couplings", "method": {"name": "r²SCAN", "program": "dft", "known_error": "In our tests on 74 crystals, 83 quadrupole couplings of various elements lay typically 10% from the measured ones, and within 25% four times in five, though small ones can be far off."}, "notes": ["The gradients are for atoms at rest. Vzz is the tensor's principal value of largest size. A coupling is the size of eQVzz/h, for the isotope's tabulated quadrupole moment Q (Stone, IAEA, INDC(NDS)-0833, 2021)."], "caution": "Some of these results are doubtful; see the notes after them.", "structure": {"cell": {"a": 3.42, "c": 12.438}, "sites": [["Mg", "3a", 0, 0, 0], ["Si", "3a", 0, 0, 0.497], ["B", "3a", 0, 0, 0.7996]], "relaxed_in": "r²SCAN", "starting_structure": "a calculated one from the Alexandria database"}, "values": {"sites": {"Mg": {"Vzz_1e21_V_per_m2": -0.74, "asymmetry": 0.01, "isotope": "25Mg", "quadrupole_coupling_size_MHz": 3.58, "highest_NQR_line_MHz": 1.07}, "Si": {"Vzz_1e21_V_per_m2": 2.71, "asymmetry": 0.0}, "B": {"Vzz_1e21_V_per_m2": 1.07, "asymmetry": 0.0, "Vzz_axis": "along c", "isotope": "11B", "quadrupole_coupling_size_MHz": 1.05, "highest_NQR_line_MHz": 0.526}}}, "ground_state": {"method": "r²SCAN", "program": "dft", "energy_above_hull_meV_per_atom": 103, "magnetic_order": "none"}, "notes_on_the_results": {"notes": ["By Löwdin's projections, B's p orbital along the axis of Vzz holds 1.11 electrons, and the two across it 1.06 each on average. These counts move charge from anions to cations, so they compare only between sites with like neighbours, and to about 0.03 electron. In our tests an imbalance of under 0.2 electron followed the gradient poorly.", "At Mg and Si, a coarser mesh of k-points may change the gradient by up to a quarter, or by 0.04 × 10²¹ V/m² where it is small.", "The remaining notes are on the crystal's structure and ground state.", "The crystal's relaxation began in space group Cm with 3 atoms in the primitive cell, and ended within 0.03 Å of the higher symmetry of space group R3m."]}, "run_times": {"this_property": ["r²SCAN single point with electric field gradients, 2 runs (3 atoms): 12 s (9,216 k-points) and 28 s (25,920 k-points) on 16 vCPUs (AMD EPYC).", "r²SCAN single point (3 atoms, 5,054 k-points): 30 s on 4 vCPUs (AMD EPYC).", "Together these used 13 vCPU-minutes."]}}